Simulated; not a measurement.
{"material": "amorphous SiO₂/largely crystalline HfO₂ with an oxide layer of 75% Mg and 25% Ta", "family": "dipole layers between amorphous silica and largely crystalline hafnia", "design": {"dopant": "Mg", "codopant": "Ta", "share": 25}, "added_cations_1e14_per_cm2": {"Mg": 5.44, "Ta": 1.81}, "method": "Learned potentials made this structure. NEP89 quenched the two films, and PET-MAD relaxed them, and then, with every mass set to 25 u, melted the middle of the stack at 5000 K, held it at 3200 K for 4.5 ps, cooled it to 1400 K in 9 ps and then to 100 K, and relaxed it. r²SCAN at 500 eV (PAW, Γ point, dipole correction) then relaxed it for up to 12 steps, towards 0.12 eV/Å. Atoms tagged 0 stayed where the potentials put them, and those tagged 2 moved as one body. The undoped stacks' and crystalline oxides' values were calculated beforehand in the DFT code, with the same PAW files. A threshold shift is the vacuum step of a blank, which is the same stack with a layer of HfO₂, less this stack's.", "check_against_measurements": "This method missed its check: for six elements, differences between mean shifts were 0.32 V off, where 0.25 was allowed and predicting no change gives 0.44. That supports a large change's direction, and not its size. The other quantities are unchecked.", "limits": "There is no silicon channel, gate metal or fixed charge, and the layer was put at the interface by hand. The potentials have no explicit long-range electrostatics. PET-MAD's energies favour large dipoles more than r²SCAN's do, so it probably exaggerates differences between layers. The slab's free faces can set its gap. The melt's height is fixed by an assumed volume for each oxide, which the added thickness mostly repeats.", "note": "This is one small glass. Its step scatters from glass to glass by 0.6 to 1.2 V, depending on the layer, so only the mean of many is a prediction. A state's shares are as the DFT code divides it among the atoms, and another division would give other shares.", "zero_of_the_shifts": "The blank only adds HfO₂ to HfO₂, which should shift nothing, yet its vacuum step lies 0.26 ± 0.05 V from that of the stack with no layer, for an unknown cause. So the zero of these shifts is unsure by about that much, and those from the blank were mostly more negative than the measured ones.", "threshold_shift_of_all_cells_V": {"mean": -0.267, "standard_error": 0.081, "cells": 128, "mean_from_the_stack_with_no_layer": -0.003}, "r2SCAN": {"vacuum_step_hafnia_less_silica_eV": -1.045, "slab_gap_eV": 3.805, "highest_filled_state_shares": {"O": 0.94, "Si": 0.0, "Hf": 0.06, "Mg": 0.0, "Ta": 0.0}, "lowest_empty_state_shares": {"O": 0.34, "Si": 0.02, "Hf": 0.03, "Mg": 0.01, "Ta": 0.61}, "threshold_shift_V": -0.581, "largest_force_left_eV_per_angstrom": 0.06, "dopants": {"Mg": {"effective_coordination_number": 4.26, "oxygen_bond_angstrom": 2.019, "share_of_its_oxygens_on_Si": 0.76, "share_of_its_oxygens_on_Hf": 0.29}, "Ta": {"effective_coordination_number": 4.72, "oxygen_bond_angstrom": 1.912, "share_of_its_oxygens_on_Si": 0.5, "share_of_its_oxygens_on_Hf": 0.4}}, "Si_O_Si_bridges": 38, "oxygens_on_one_Si": 20, "O_O_bonds": 0}, "structure_from_the_learned_potentials": {"cell_angstrom": [10.5, 10.5, 28.0], "elements": "O Si O O O O O O O O O O O Si Si Si O O Si Si O O O O Si Si O Si Si O Si O Si O O O O Si O Si Si O O O Si O O O O O Si O O O O O O O Si O Si O Si O O Si Si Si Si O O O O Hf O O O Hf O O O Hf O O Hf O O Hf Hf O O Hf O O O O Hf O O O O Hf Hf O Hf O Hf Hf O Hf O O O Hf O O Hf O O Hf O O O Hf Hf O Hf O O O O Hf Hf O O Hf O O O O O Hf O O O Mg Mg Mg O O Mg Ta O O O Mg O O Mg O O Ta O", "tags": "1001100011101111001100100000111001101100011111010110100111100001110011001211212221112211222111111221212222212112122211212211211122122112211122211111111111111111111", "positions_angstrom": [[7.054, 9.712, 11.598], [8.002, 7.991, 5.925], [7.133, 3.147, 7.296], [8.255, 6.177, 9.02], [3.364, 5.458, 10.86], [8.863, 3.274, 5.388], [6.727, 7.056, 5.538], [1.797, 2.548, 8.375], [7.869, 7.494, 12.658], [2.005, 3.778, 17.876], [8.427, 1.702, 14.402], [3.029, 1.208, 6.461], [9.256, 3.886, 12.892], [5.397, 9.687, 11.914], [10.44, 3.061, 11.968], [7.976, 3.035, 13.531], [7.755, 9.486, 5.264], [6.931, 1.698, 5.039], [2.183, 5.274, 15.911], [0.965, 7.749, 11.725], [6.109, 5.636, 7.671], [7.339, 0.576, 7.4], [0.049, 3.332, 10.31], [2.779, 5.827, 8.277], [5.842, 5.8, 6.084], [6.678, 1.872, 8.166], [9.803, 2.257, 7.844], [6.895, 0.259, 5.841], [3.755, 9.226, 9.449], [7.252, 4.026, 14.581], [8.314, 7.618, 14.269], [10.271, 7.116, 8.056], [10.006, 3.238, 6.526], [0.087, 6.797, 12.581], [8.391, 10.143, 16.864], [5.298, 10.439, 5.843], [6.064, 4.87, 10.258], [3.554, 1.408, 12.614], [10.113, 4.796, 6.971], [2.876, 5.554, 6.677], [8.895, 7.682, 8.715], [6.998, 1.926, 9.738], [4.098, 2.797, 11.999], [4.79, 9.921, 10.453], [7.622, 8.176, 11.222], [1.375, 7.084, 10.282], [8.03, 8.326, 7.51], [2.255, 9.674, 9.7], [1.516, 6.285, 6.092], [5.054, 8.263, 12.591], [1.308, 10.459, 10.757], [4.183, 9.732, 8.009], [4.876, 0.422, 12.767], [0.881, 2.665, 5.876], [4.234, 6.1, 5.954], [8.817, 8.469, 10.13], [2.416, 8.052, 12.526], [2.329, 0.811, 11.693], [2.754, 6.429, 9.76], [3.01, 3.944, 6.484], [10.464, 6.344, 6.632], [6.355, 4.455, 5.269], [4.367, 0.51, 7.047], [1.204, 3.792, 12.672], [0.336, 0.792, 9.751], [6.694, 5.889, 9.205], [2.219, 2.569, 6.795], [7.271, 3.165, 5.683], [0.36, 2.276, 9.105], [3.896, 7.628, 9.665], [9.401, 7.14, 5.626], [5.075, 1.674, 7.949], [3.806, 9.94, 19.086], [9.113, 10.076, 22.533], [0.224, 10.067, 18.878], [9.67, 1.706, 16.876], [5.612, 8.613, 21.139], [9.269, 6.184, 18.832], [2.113, 0.836, 20.953], [2.114, 3.361, 21.141], [7.363, 0.87, 22.908], [5.486, 5.925, 18.831], [0.158, 4.737, 19.099], [4.398, 5.866, 13.256], [7.362, 7.494, 21.429], [3.861, 6.12, 22.9], [2.185, 6.288, 14.588], [2.514, 0.132, 15.531], [2.113, 10.078, 22.534], [3.864, 8.928, 22.96], [9.111, 0.83, 20.95], [5.644, 0.71, 18.785], [7.406, 1.896, 19.298], [9.156, 7.653, 17.459], [5.463, 1.909, 17.247], [7.338, 6.962, 19.204], [9.022, 0.7, 18.767], [3.863, 0.87, 22.904], [2.113, 8.611, 21.142], [2.62, 1.43, 17.016], [5.614, 6.087, 20.948], [2.089, 5.526, 18.973], [3.863, 2.245, 21.434], [9.113, 3.356, 21.144], [5.613, 4.829, 22.53], [7.36, 3.68, 22.959], [3.861, 7.496, 21.431], [0.074, 3.441, 17.521], [7.362, 8.928, 22.956], [3.918, 8.534, 17.65], [5.526, 9.725, 17.275], [0.364, 3.677, 22.959], [6.088, 4.723, 17.336], [5.614, 10.079, 22.533], [9.114, 8.607, 21.141], [0.36, 6.118, 22.909], [7.229, 8.52, 17.552], [3.769, 7.187, 19.253], [9.116, 6.08, 20.948], [2.071, 0.549, 18.832], [2.107, 6.084, 20.95], [3.863, 3.679, 22.959], [0.298, 2.055, 19.198], [7.466, 5.354, 15.967], [0.362, 7.491, 21.434], [2.205, 6.418, 17.136], [4.027, 3.197, 17.486], [3.831, 1.969, 19.303], [0.363, 8.927, 22.961], [7.362, 6.121, 22.9], [7.098, 7.423, 15.401], [2.112, 4.828, 22.532], [7.362, 2.243, 21.434], [0.516, 7.191, 19.298], [3.51, 4.362, 15.862], [0.363, 2.242, 21.433], [5.613, 3.362, 21.139], [9.07, 6.252, 14.726], [3.979, 4.632, 19.004], [8.876, 4.788, 17.31], [5.615, 0.836, 20.952], [9.113, 4.828, 22.533], [0.361, 0.868, 22.905], [8.859, 9.163, 14.453], [0.609, 0.064, 15.118], [8.125, 1.139, 11.255], [5.076, 6.355, 11.436], [3.043, 4.397, 12.453], [5.517, 7.272, 17.376], [2.084, 9.402, 17.26], [0.438, 8.468, 17.815], [9.279, 0.352, 15.36], [0.734, 4.504, 15.751], [3.622, 8.776, 15.256], [6.498, 7.312, 10.344], [5.829, 3.06, 10.985], [0.471, 9.305, 11.53], [3.027, 1.414, 14.134], [0.062, 5.291, 13.813], [7.094, 2.478, 12.327], [7.39, 9.811, 19.09], [3.554, 7.443, 13.828], [9.882, 1.559, 12.064]]}, "structure_after_r2SCAN": {"cell_angstrom": [10.5, 10.5, 28.0], "elements": "O Si O O O O O O O O O O O Si Si Si O O Si Si O O O O Si Si O Si Si O Si O Si O O O O Si O Si Si O O O Si O O O O O Si O O O O O O O Si O Si O Si O O Si Si Si Si O O O O Hf O O O Hf O O O Hf O O Hf O O Hf Hf O O Hf O O O O Hf O O O O Hf Hf O Hf O Hf Hf O Hf O O O Hf O O Hf O O Hf O O O Hf Hf O Hf O O O O Hf Hf O O Hf O O O O O Hf O O O Mg Mg Mg O O Mg Ta O O O Mg O O Mg O O Ta O", "tags": "1001100011101111001100100000111001101100011111010110100111100001110011001211212221112211222111111221212222212112122211212211211122122112211122211111111111111111111", "positions_angstrom": [[6.993, 9.733, 11.54], [8.002, 7.991, 5.925], [7.133, 3.147, 7.296], [8.255, 6.182, 9.044], [3.319, 5.485, 10.882], [8.863, 3.274, 5.388], [6.727, 7.056, 5.538], [1.797, 2.548, 8.375], [7.742, 7.448, 12.532], [1.855, 3.761, 17.683], [8.3, 1.741, 14.301], [3.029, 1.208, 6.461], [9.186, 3.905, 12.808], [5.346, 9.726, 11.886], [10.397, 3.078, 11.928], [7.887, 3.072, 13.426], [7.755, 9.486, 5.264], [6.931, 1.698, 5.039], [2.063, 5.224, 15.716], [0.916, 7.768, 11.663], [6.109, 5.636, 7.671], [7.339, 0.576, 7.4], [0.009, 3.352, 10.273], [2.779, 5.827, 8.277], [5.842, 5.8, 6.084], [6.678, 1.872, 8.166], [9.803, 2.257, 7.844], [6.895, 0.259, 5.841], [3.708, 9.235, 9.433], [7.129, 4.08, 14.422], [8.197, 7.626, 14.13], [10.271, 7.116, 8.056], [10.006, 3.238, 6.526], [-0.026, 6.86, 12.495], [8.256, 10.113, 16.687], [5.298, 10.439, 5.843], [6.042, 4.912, 10.25], [3.518, 1.436, 12.556], [10.113, 4.796, 6.971], [2.876, 5.554, 6.677], [8.895, 7.682, 8.715], [6.991, 1.937, 9.723], [4.051, 2.831, 11.957], [4.71, 9.967, 10.441], [7.554, 8.208, 11.133], [1.321, 7.088, 10.228], [8.03, 8.326, 7.51], [2.196, 9.677, 9.621], [1.516, 6.285, 6.092], [4.993, 8.295, 12.537], [1.286, 10.471, 10.701], [4.183, 9.732, 8.009], [4.847, 0.464, 12.744], [0.881, 2.665, 5.876], [4.234, 6.1, 5.954], [8.794, 8.505, 10.104], [2.379, 8.031, 12.437], [2.33, 0.832, 11.596], [2.72, 6.437, 9.759], [3.01, 3.944, 6.484], [10.464, 6.344, 6.632], [6.355, 4.455, 5.269], [4.367, 0.51, 7.047], [1.152, 3.816, 12.625], [0.299, 0.805, 9.724], [6.683, 5.922, 9.193], [2.219, 2.569, 6.795], [7.271, 3.165, 5.683], [0.352, 2.29, 9.094], [3.851, 7.644, 9.672], [9.401, 7.14, 5.626], [5.075, 1.674, 7.949], [3.64, 9.904, 18.904], [8.954, 10.022, 22.339], [0.045, 10.024, 18.696], [9.555, 1.671, 16.709], [5.453, 8.558, 20.946], [9.125, 6.142, 18.647], [1.954, 0.781, 20.759], [1.954, 3.306, 20.947], [7.204, 0.815, 22.715], [5.344, 5.883, 18.635], [0.025, 4.711, 18.921], [4.457, 5.881, 13.242], [7.203, 7.44, 21.235], [3.702, 6.066, 22.707], [2.107, 6.201, 14.362], [2.364, 0.1, 15.385], [1.954, 10.023, 22.34], [3.705, 8.874, 22.767], [8.952, 0.776, 20.756], [5.483, 0.676, 18.593], [7.248, 1.869, 19.102], [8.981, 7.598, 17.258], [5.302, 1.866, 17.053], [7.188, 6.927, 19.014], [8.86, 0.671, 18.58], [3.704, 0.816, 22.71], [1.954, 8.556, 20.948], [2.441, 1.402, 16.851], [5.454, 6.032, 20.754], [1.956, 5.5, 18.78], [3.703, 2.191, 21.24], [8.953, 3.301, 20.951], [5.454, 4.775, 22.336], [7.2, 3.626, 22.765], [3.702, 7.442, 21.237], [-0.07, 3.425, 17.345], [7.202, 8.874, 22.762], [3.76, 8.496, 17.479], [5.373, 9.692, 17.111], [0.205, 3.623, 22.765], [5.991, 4.701, 17.17], [5.454, 10.024, 22.339], [8.955, 8.553, 20.947], [0.201, 6.064, 22.715], [7.071, 8.496, 17.374], [3.61, 7.14, 19.065], [8.957, 6.025, 20.754], [1.893, 0.5, 18.658], [1.948, 6.03, 20.757], [3.704, 3.625, 22.765], [0.156, 2.021, 19.019], [7.339, 5.387, 15.814], [0.203, 7.436, 21.241], [2.109, 6.375, 16.925], [3.855, 3.135, 17.305], [3.67, 1.927, 19.11], [0.204, 8.872, 22.767], [7.203, 6.067, 22.707], [6.95, 7.445, 15.221], [1.953, 4.774, 22.338], [7.202, 2.188, 21.241], [0.369, 7.157, 19.086], [3.368, 4.281, 15.654], [0.204, 2.188, 21.239], [5.453, 3.308, 20.945], [8.968, 6.281, 14.612], [3.838, 4.592, 18.796], [8.745, 4.755, 17.129], [5.456, 0.782, 20.758], [8.954, 4.773, 22.339], [0.201, 0.813, 22.711], [8.723, 9.175, 14.259], [0.472, 0.04, 14.955], [8.098, 1.149, 11.211], [5.064, 6.372, 11.398], [3.012, 4.425, 12.497], [5.361, 7.235, 17.182], [1.915, 9.367, 17.095], [0.251, 8.44, 17.616], [9.147, 0.352, 15.198], [0.596, 4.495, 15.578], [3.502, 8.744, 15.157], [6.44, 7.369, 10.222], [5.764, 3.084, 10.92], [0.456, 9.333, 11.492], [2.928, 1.417, 14.049], [-0.027, 5.338, 13.697], [7.034, 2.488, 12.226], [7.246, 9.781, 18.908], [3.52, 7.419, 13.74], [9.857, 1.571, 12.037]]}, "run_times": ["melt and quench of 2 cells with the learned potential PET-MAD, 64 runs (163 atoms): 2,509 to 5,820 s each on 4 vCPUs (AMD EPYC, Intel Xeon).", "r²SCAN relaxation, 128 runs (163 atoms): 96 to 949 s each on 16 vCPUs (AMD EPYC, Intel Xeon).", "HSE06 single point, 4 runs (163 atoms): 372 to 1,101 s each on 16 vCPUs (AMD EPYC, Intel Xeon)."]}